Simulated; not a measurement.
{"formula": "HfTiBiP", "space_group": "P-3m1", "property": "Bader charges", "method": {"name": "r²SCAN, with Bader's analysis of the density", "program": "our DFT code", "known_error": "In our tests on over 100 crystals, our DFT code's and VASP's mean charges of an element differed by 0.01 e in the median, and by about 0.3 e at most, in perchlorates, where our DFT code's match a calculation with all the electrons."}, "notes": ["Sites are numbered by element in the order of the structure's list, and are given only where an element's atoms differ by 0.05 e or more.", "A Bader charge is not an oxidation state: in a salt it's usually smaller, and in an alloy it also counts how the atoms share the space.", "Our own script averages the atoms' charges, and gives any maximum of the density on a bond between two like atoms of a non-metal or metalloid to those atoms.", "Electrons between the atoms, as in an electride, count as an atom's unless the density has a maximum there.", "The values leave out spin–orbit coupling."], "structure": {"cell": {"a": 3.755, "c": 13.125}, "sites": [["Hf", "2d", "1/3", "2/3", 0.1026], ["Ti", "2d", "1/3", "2/3", 0.4088], ["Bi", "2d", "1/3", "2/3", 0.7383], ["P", "1a", 0, 0, 0], ["P", "1b", 0, 0, 0.5]], "relaxed_in": "r²SCAN", "starting_structure": "a calculated one from the Open Quantum Materials Database"}, "values": {"mean_charges_e": {"Hf": 1.58, "Ti": 1.38, "Bi": -1.06, "P": -1.91}, "charges_of_unlike_sites_e": {"P1": -2.0, "P2": -1.81}, "mean_basin_volumes_Å3": {"Hf": 14.7, "Ti": 11.0, "Bi": 31.4, "P": 23.1}}, "ground_state": {"method": "r²SCAN", "program": "our DFT code", "energy_above_hull_meV_per_atom": 35, "magnetic_order": "none"}, "run_times": {"this_property": ["Our DFT code, r²SCAN single point with Bader charges (8 atoms, 676 k-points): 31 s on 4 vCPUs (Intel Xeon)."]}}